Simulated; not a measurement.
{"material": "Ru(0001) on Ni₂Si(210) (Co₂Si structure)", "family": "metal films on silicides and a germanide", "design": {"metal": "Ru(0001)", "substrate": "Ni2Si(210)"}, "interface": "Ru(0001) on Ni₂Si(210) (Co₂Si structure)", "metal_structure": "hcp", "model": "A clean film on a clean face, at 0 K. It is strained to a common cell with at least six of its atoms to a layer, and never to a smaller one or a multiple of that, even where the two lattices match, so it usually meets the face at many different sites. The work of adhesion is the work to part them, or twice the metal's surface energy if that is less. The contact angle follows from it by the Young–Dupré equation.", "method": "r²SCAN+rVV10 with PAW at 450 eV, in the DFT code. The learned potential PET-MAD searched for the face's reconstruction and the film's placing, and DFT relaxed the lowest that it found, with the ceramic's lower half held and the film's outer layers rigid. There is no dipole correction. Each material's crystal and surface energy, and an insulator's band edges, were calculated once beforehand, and aren't among this design's timed runs.", "check_against_measurements": {"summary": "No measurement of wetting was found for these crystals, so the values are unchecked. On insulating oxides and halides, the same method's changes were 0.73 J/m² off, against 0.84 for predicting none.", "properties": {}}, "work_of_adhesion_J_per_m2": 4.44, "work_to_part_J_per_m2": 4.44, "work_to_part_before_sides_relax_J_per_m2": 4.71, "work_to_part_by_PET_MAD_J_per_m2": 3.62, "given_back_as_sides_relax_J_per_m2": {"film": 0.13, "ceramic": 0.13}, "contact_angle_degrees": 68, "metal_surface_energy_J_per_m2": 3.24, "ceramic_surface_energy_mean_of_both_faces_J_per_m2": 2.19, "first_layer_above_highest_ceramic_atom_angstrom": 1.85, "first_layer_to_nearest_ceramic_atom": {"Ru–Si": {"least_angstrom": 2.28, "mean_angstrom": 2.69, "film_atoms": 20, "film_atoms_near_the_least": 12, "near_means_within_angstrom": 0.35}, "Ru–Ni": {"least_angstrom": 2.4, "mean_angstrom": 2.6, "film_atoms": 20, "film_atoms_near_the_least": 17, "near_means_within_angstrom": 0.35}}, "in_the_top_angstrom_of_a_cell_of_the_bare_face": "4 Si and 8 Ni", "area_angstrom2": 124.1, "film_principal_strains": [0.0242, -0.0373], "angle_as_laid_between_film_shortest_in_plane_bond_and_face_shortest_repeat_degrees": 19.9, "k_mesh": [4, 2, 1], "crystals": ["Ni₂Si is indexed in Pnma, with a = 4.908 Å, b = 3.693 Å, c = 6.997 Å, as DFT relaxed it. It started from the Crystallography Open Database's entry 2310985, which PET-MAD relaxed first."], "structure_relaxed_by_PET_MAD": {"cell_angstrom": [[0.0, 6.997, 0.0], [-17.737, 0.0, 0.0], [0.0, 0.0, 28.21]], "elements": ["Si", "Si", "Si", "Si", "Ni", "Ni", "Ni", "Ni", "Ni", "Ni", "Ni", "Ni", "Ni", "Ni", "Ni", "Ni", "Ni", "Ni", "Ni", "Ni", "Si", "Si", "Si", "Si", "Si", "Si", "Si", "Si", "Ni", "Ni", "Ni", "Ni", "Ni", "Ni", "Ni", "Ni", "Ni", "Ni", "Ni", "Ni", "Ni", "Ni", "Ni", "Ni", "Si", "Si", "Si", "Si", "Si", "Si", "Si", "Si", "Ni", "Ni", "Ni", "Ni", "Ni", "Ni", "Ni", "Ni", "Ni", "Ni", "Ni", "Ni", "Ni", "Ni", "Ni", "Ni", "Si", "Si", "Si", "Si", "Si", "Si", "Si", "Si", "Ni", "Ni", "Ni", "Ni", "Ni", "Ni", "Ni", "Ni", "Ni", "Ni", "Ni", "Ni", "Ni", "Ni", "Ni", "Ni", "Si", "Si", "Si", "Si", "Si", "Si", "Si", "Si", "Ni", "Ni", "Ni", "Ni", "Ni", "Ni", "Ni", "Ni", "Ni", "Ni", "Ni", "Ni", "Ni", "Ni", "Ni", "Ni", "Si", "Si", "Si", "Si", "Ru", "Ru", "Ru", "Ru", "Ru", "Ru", "Ru", "Ru", "Ru", "Ru", "Ru", "Ru", "Ru", "Ru", "Ru", "Ru", "Ru", "Ru", "Ru", "Ru", "Ru", "Ru", "Ru", "Ru", "Ru", "Ru", "Ru", "Ru", "Ru", "Ru", "Ru", "Ru", "Ru", "Ru", "Ru", "Ru", "Ru", "Ru", "Ru", "Ru", "Ru", "Ru", "Ru", "Ru", "Ru", "Ru", "Ru", "Ru", "Ru", "Ru", "Ru", "Ru", "Ru", "Ru", "Ru", "Ru", "Ru", "Ru", "Ru", "Ru", "Ru", "Ru", "Ru", "Ru", "Ru", "Ru", "Ru", "Ru", "Ru", "Ru", "Ru", "Ru", "Ru", "Ru", "Ru", "Ru", "Ru", "Ru", "Ru", "Ru"], "positions_angstrom": [[-1.596, 4.337, 5.5], [-10.465, 4.337, 5.5], [-6.028, 6.163, 5.505], [-14.896, 6.163, 5.505], [-3.772, 5.594, 5.677], [-12.64, 5.594, 5.677], [-8.207, 4.902, 5.678], [-17.076, 4.902, 5.678], [-5.788, 3.937, 5.796], [-14.657, 3.937, 5.796], [-1.353, 6.564, 5.795], [-10.222, 6.564, 5.795], [-3.391, 3.1, 6.119], [-12.26, 3.1, 6.119], [-7.825, 0.4, 6.119], [-16.694, 0.4, 6.119], [-5.504, 1.392, 6.186], [-14.372, 1.392, 6.186], [-1.068, 2.112, 6.185], [-9.936, 2.112, 6.185], [-3.207, 0.841, 6.126], [-12.076, 0.841, 6.126], [-7.64, 2.659, 6.125], [-16.509, 2.659, 6.125], [-4.586, 4.32, 7.607], [-13.454, 4.32, 7.607], [-0.152, 6.175, 7.606], [-9.021, 6.175, 7.606], [-2.364, 4.958, 7.647], [-11.232, 4.958, 7.647], [-6.799, 5.538, 7.648], [-15.668, 5.538, 7.648], [-0.03, 3.887, 7.784], [-8.898, 3.887, 7.784], [-4.464, 6.609, 7.783], [-13.333, 6.609, 7.783], [-6.468, 3.054, 8.124], [-15.336, 3.054, 8.124], [-2.033, 0.445, 8.124], [-10.902, 0.445, 8.124], [-8.604, 1.446, 8.273], [-17.473, 1.446, 8.273], [-4.169, 2.053, 8.274], [-13.038, 2.053, 8.274], [-6.369, 0.784, 8.234], [-15.237, 0.784, 8.234], [-1.935, 2.716, 8.233], [-10.803, 2.716, 8.233], [-7.666, 4.295, 9.642], [-16.535, 4.295, 9.642], [-3.232, 6.2, 9.642], [-12.101, 6.2, 9.642], [-5.446, 4.945, 9.647], [-14.315, 4.945, 9.647], [-1.012, 5.55, 9.647], [-9.88, 5.55, 9.647], [-3.131, 3.918, 9.795], [-12.0, 3.918, 9.795], [-7.565, 6.577, 9.795], [-16.434, 6.577, 9.795], [-0.69, 3.084, 10.154], [-9.57, 3.095, 10.186], [-5.132, 0.401, 10.181], [-13.992, 0.42, 10.168], [-2.834, 1.468, 10.263], [-11.694, 1.477, 10.298], [-7.262, 2.038, 10.309], [-16.114, 2.02, 10.261], [-0.63, 0.774, 10.252], [-9.489, 0.8, 10.265], [-5.064, 2.713, 10.269], [-13.912, 2.711, 10.277], [-6.315, 6.176, 11.78], [-15.179, 6.214, 11.743], [-1.879, 4.251, 11.784], [-10.767, 4.329, 11.798], [-4.085, 5.497, 11.746], [-12.97, 5.56, 11.709], [-8.547, 4.956, 11.703], [-17.41, 4.962, 11.705], [-6.211, 3.913, 11.89], [-15.138, 3.931, 11.793], [-1.796, 6.512, 11.809], [-10.694, 6.61, 11.828], [-3.799, 3.077, 12.12], [-12.685, 3.148, 12.176], [-8.223, 0.389, 12.138], [-17.118, 0.369, 12.111], [-1.506, 1.97, 12.242], [-10.375, 2.08, 12.339], [-5.918, 1.438, 12.338], [-14.844, 1.472, 12.314], [-3.739, 0.766, 12.261], [-12.607, 0.851, 12.314], [-8.154, 2.729, 12.33], [-17.047, 2.668, 12.239], [-0.615, 6.101, 13.869], [-9.5, 6.195, 13.738], [-5.045, 4.266, 13.962], [-13.995, 4.419, 13.721], [-7.248, 5.35, 13.835], [-16.084, 5.716, 13.837], [-2.775, 4.658, 13.962], [-11.678, 5.061, 13.918], [-0.409, 3.87, 13.862], [-9.334, 3.933, 13.949], [-4.873, 6.501, 13.981], [-13.667, 6.63, 13.911], [-6.871, 2.882, 14.204], [-15.872, 3.17, 14.123], [-2.574, 0.177, 14.085], [-11.302, 0.597, 14.169], [-4.382, 2.083, 14.23], [-13.558, 2.216, 14.259], [-0.123, 1.314, 14.184], [-8.905, 1.418, 14.237], [-2.084, 2.418, 14.355], [-11.275, 2.816, 14.401], [-6.809, 0.533, 14.267], [-15.536, 0.894, 14.464], [-7.223, 8.438, 16.372], [-6.343, 5.892, 16.245], [-5.474, 10.443, 16.329], [-9.932, 8.671, 16.4], [-8.992, 6.268, 16.12], [-8.137, 10.778, 16.307], [-12.51, 8.962, 16.43], [-11.72, 6.529, 16.346], [-10.74, 11.18, 16.29], [-15.192, 9.363, 16.395], [-14.276, 6.901, 16.363], [-13.437, 11.428, 16.1], [-17.846, 9.755, 16.29], [-17.007, 7.207, 16.281], [-16.113, 11.769, 16.28], [-20.636, 10.116, 16.359], [-19.606, 7.682, 16.372], [-18.829, 5.164, 16.145], [-22.322, 7.962, 16.36], [-21.441, 5.582, 16.26], [-8.469, 9.279, 18.453], [-7.57, 6.818, 18.391], [-6.698, 11.382, 18.403], [-11.103, 9.641, 18.453], [-10.226, 7.137, 18.397], [-9.327, 11.743, 18.417], [-13.758, 9.972, 18.434], [-12.892, 7.483, 18.456], [-12.021, 5.039, 18.437], [-16.446, 10.305, 18.436], [-15.565, 7.825, 18.425], [-14.659, 5.376, 18.366], [-19.098, 10.665, 18.402], [-18.182, 8.216, 18.427], [-17.348, 5.732, 18.391], [-21.772, 11.047, 18.459], [-20.878, 8.56, 18.419], [-19.984, 6.104, 18.382], [-5.777, 8.932, 18.446], [-22.663, 6.456, 18.438], [-7.25, 8.322, 20.582], [-6.363, 5.874, 20.582], [-5.476, 10.422, 20.582], [-9.91, 8.672, 20.582], [-9.024, 6.224, 20.582], [-8.137, 10.771, 20.582], [-12.571, 9.022, 20.582], [-11.684, 6.573, 20.582], [-10.797, 11.121, 20.582], [-15.232, 9.372, 20.582], [-14.345, 6.923, 20.582], [-13.458, 11.471, 20.582], [-17.892, 9.722, 20.582], [-17.005, 7.273, 20.582], [-16.118, 11.821, 20.582], [-20.553, 10.072, 20.582], [-19.666, 7.623, 20.582], [-18.779, 5.174, 20.582], [-22.326, 7.973, 20.582], [-21.439, 5.524, 20.582], [-8.432, 9.255, 22.71], [-7.545, 6.806, 22.71], [-6.659, 11.354, 22.71], [-11.093, 9.605, 22.71], [-10.206, 7.156, 22.71], [-9.319, 11.704, 22.71], [-13.753, 9.955, 22.71], [-12.866, 7.506, 22.71], [-11.98, 5.057, 22.71], [-16.414, 10.305, 22.71], [-15.527, 7.856, 22.71], [-14.64, 5.407, 22.71], [-19.074, 10.655, 22.71], [-18.188, 8.206, 22.71], [-17.301, 5.757, 22.71], [-21.735, 11.004, 22.71], [-20.848, 8.556, 22.71], [-19.961, 6.107, 22.71], [-5.772, 8.906, 22.71], [-22.622, 6.457, 22.71]]}, "structure_relaxed_by_DFT": {"cell_angstrom": [[0.0, 6.997, 0.0], [-17.737, 0.0, 0.0], [0.0, 0.0, 28.21]], "elements": ["Si", "Si", "Si", "Si", "Ni", "Ni", "Ni", "Ni", "Ni", "Ni", "Ni", "Ni", "Ni", "Ni", "Ni", "Ni", "Ni", "Ni", "Ni", "Ni", "Si", "Si", "Si", "Si", "Si", "Si", "Si", "Si", "Ni", "Ni", "Ni", "Ni", "Ni", "Ni", "Ni", "Ni", "Ni", "Ni", "Ni", "Ni", "Ni", "Ni", "Ni", "Ni", "Si", "Si", "Si", "Si", "Si", "Si", "Si", "Si", "Ni", "Ni", "Ni", "Ni", "Ni", "Ni", "Ni", "Ni", "Ni", "Ni", "Ni", "Ni", "Ni", "Ni", "Ni", "Ni", "Si", "Si", "Si", "Si", "Si", "Si", "Si", "Si", "Ni", "Ni", "Ni", "Ni", "Ni", "Ni", "Ni", "Ni", "Ni", "Ni", "Ni", "Ni", "Ni", "Ni", "Ni", "Ni", "Si", "Si", "Si", "Si", "Si", "Si", "Si", "Si", "Ni", "Ni", "Ni", "Ni", "Ni", "Ni", "Ni", "Ni", "Ni", "Ni", "Ni", "Ni", "Ni", "Ni", "Ni", "Ni", "Si", "Si", "Si", "Si", "Ru", "Ru", "Ru", "Ru", "Ru", "Ru", "Ru", "Ru", "Ru", "Ru", "Ru", "Ru", "Ru", "Ru", "Ru", "Ru", "Ru", "Ru", "Ru", "Ru", "Ru", "Ru", "Ru", "Ru", "Ru", "Ru", "Ru", "Ru", "Ru", "Ru", "Ru", "Ru", "Ru", "Ru", "Ru", "Ru", "Ru", "Ru", "Ru", "Ru", "Ru", "Ru", "Ru", "Ru", "Ru", "Ru", "Ru", "Ru", "Ru", "Ru", "Ru", "Ru", "Ru", "Ru", "Ru", "Ru", "Ru", "Ru", "Ru", "Ru", "Ru", "Ru", "Ru", "Ru", "Ru", "Ru", "Ru", "Ru", "Ru", "Ru", "Ru", "Ru", "Ru", "Ru", "Ru", "Ru", "Ru", "Ru", "Ru", "Ru"], "positions_angstrom": [[-1.596, 4.337, 5.5], [-10.465, 4.337, 5.5], [-6.028, 6.163, 5.505], [-14.896, 6.163, 5.505], [-3.772, 5.594, 5.677], [-12.64, 5.594, 5.677], [-8.207, 4.902, 5.678], [-17.076, 4.902, 5.678], [-5.788, 3.937, 5.796], [-14.657, 3.937, 5.796], [-1.353, 6.564, 5.795], [-10.222, 6.564, 5.795], [-3.391, 3.1, 6.119], [-12.26, 3.1, 6.119], [-7.825, 0.4, 6.119], [-16.694, 0.4, 6.119], [-5.504, 1.392, 6.186], [-14.372, 1.392, 6.186], [-1.068, 2.112, 6.185], [-9.936, 2.112, 6.185], [-3.207, 0.841, 6.126], [-12.076, 0.841, 6.126], [-7.64, 2.659, 6.125], [-16.509, 2.659, 6.125], [-4.586, 4.32, 7.607], [-13.454, 4.32, 7.607], [-0.152, 6.175, 7.606], [-9.021, 6.175, 7.606], [-2.364, 4.958, 7.647], [-11.232, 4.958, 7.647], [-6.799, 5.538, 7.648], [-15.668, 5.538, 7.648], [-0.03, 3.887, 7.784], [-8.898, 3.887, 7.784], [-4.464, 6.609, 7.783], [-13.333, 6.609, 7.783], [-6.468, 3.054, 8.124], [-15.336, 3.054, 8.124], [-2.033, 0.445, 8.124], [-10.902, 0.445, 8.124], [-8.604, 1.446, 8.273], [-17.473, 1.446, 8.273], [-4.169, 2.053, 8.274], [-13.038, 2.053, 8.274], [-6.369, 0.784, 8.234], [-15.237, 0.784, 8.234], [-1.935, 2.716, 8.233], [-10.803, 2.716, 8.233], [-7.666, 4.295, 9.642], [-16.535, 4.295, 9.642], [-3.232, 6.2, 9.642], [-12.101, 6.2, 9.642], [-5.446, 4.945, 9.647], [-14.315, 4.945, 9.647], [-1.012, 5.55, 9.647], [-9.88, 5.55, 9.647], [-3.131, 3.918, 9.795], [-12.0, 3.918, 9.795], [-7.565, 6.577, 9.795], [-16.434, 6.577, 9.795], [-0.685, 3.085, 10.139], [-9.563, 3.085, 10.162], [-5.128, 0.407, 10.165], [-13.989, 0.423, 10.149], [-2.818, 1.445, 10.262], [-11.672, 1.453, 10.293], [-7.244, 2.058, 10.306], [-16.098, 2.045, 10.256], [-0.602, 0.786, 10.266], [-9.45, 0.805, 10.305], [-5.03, 2.706, 10.301], [-13.877, 2.701, 10.302], [-6.307, 6.148, 11.744], [-15.187, 6.192, 11.699], [-1.876, 4.284, 11.755], [-10.764, 4.336, 11.745], [-4.053, 5.526, 11.726], [-12.963, 5.588, 11.705], [-8.528, 4.906, 11.704], [-17.391, 4.94, 11.701], [-6.179, 3.903, 11.909], [-15.1, 3.922, 11.803], [-1.758, 6.537, 11.823], [-10.669, 6.606, 11.838], [-3.771, 3.093, 12.126], [-12.654, 3.16, 12.176], [-8.196, 0.347, 12.149], [-17.096, 0.366, 12.104], [-1.468, 2.02, 12.226], [-10.341, 2.098, 12.323], [-5.892, 1.408, 12.319], [-14.814, 1.433, 12.294], [-3.687, 0.798, 12.286], [-12.565, 0.867, 12.33], [-8.106, 2.682, 12.355], [-16.996, 2.658, 12.263], [-0.592, 6.107, 13.9], [-9.505, 6.148, 13.767], [-5.035, 4.285, 14.009], [-13.978, 4.425, 13.752], [-7.237, 5.385, 13.823], [-16.057, 5.748, 13.815], [-2.749, 4.642, 13.954], [-11.659, 5.019, 13.862], [-0.384, 3.874, 13.861], [-9.306, 3.898, 13.942], [-4.852, 6.505, 13.92], [-13.641, 6.629, 13.911], [-6.864, 2.896, 14.215], [-15.84, 3.19, 14.116], [-2.566, 0.146, 14.096], [-11.277, 0.588, 14.158], [-4.378, 2.094, 14.212], [-13.53, 2.208, 14.228], [-0.086, 1.322, 14.158], [-8.882, 1.365, 14.228], [-2.068, 2.393, 14.342], [-11.25, 2.806, 14.386], [-6.735, 0.562, 14.284], [-15.524, 0.915, 14.437], [-7.217, 8.435, 16.368], [-6.316, 5.906, 16.236], [-5.458, 10.438, 16.324], [-9.908, 8.688, 16.373], [-8.975, 6.274, 16.15], [-8.108, 10.794, 16.291], [-12.503, 8.99, 16.4], [-11.7, 6.548, 16.327], [-10.725, 11.188, 16.278], [-15.169, 9.378, 16.37], [-14.272, 6.914, 16.331], [-13.408, 11.464, 16.154], [-17.847, 9.756, 16.272], [-16.996, 7.226, 16.27], [-16.103, 11.778, 16.256], [-20.604, 10.126, 16.343], [-19.598, 7.689, 16.349], [-18.807, 5.168, 16.163], [-22.315, 7.958, 16.332], [-21.431, 5.578, 16.245], [-8.46, 9.288, 18.428], [-7.557, 6.822, 18.377], [-6.68, 11.391, 18.392], [-11.095, 9.645, 18.434], [-10.218, 7.157, 18.378], [-9.318, 11.744, 18.405], [-13.755, 9.975, 18.419], [-12.882, 7.499, 18.419], [-12.002, 5.054, 18.419], [-16.439, 10.308, 18.407], [-15.55, 7.841, 18.402], [-14.66, 5.39, 18.343], [-19.084, 10.679, 18.39], [-18.181, 8.225, 18.41], [-17.325, 5.746, 18.374], [-21.755, 11.043, 18.441], [-20.866, 8.569, 18.391], [-19.977, 6.12, 18.371], [-5.769, 8.933, 18.429], [-22.644, 6.464, 18.424], [-7.245, 8.334, 20.528], [-6.358, 5.886, 20.528], [-5.471, 10.433, 20.528], [-9.905, 8.684, 20.528], [-9.018, 6.235, 20.528], [-8.131, 10.783, 20.528], [-12.566, 9.034, 20.528], [-11.679, 6.585, 20.528], [-10.792, 11.133, 20.528], [-15.226, 9.384, 20.528], [-14.339, 6.935, 20.528], [-13.453, 11.483, 20.528], [-17.887, 9.734, 20.528], [-17.0, 7.285, 20.528], [-16.113, 11.833, 20.528], [-20.547, 10.083, 20.528], [-19.66, 7.635, 20.528], [-18.774, 5.186, 20.528], [-22.321, 7.984, 20.528], [-21.434, 5.536, 20.528], [-8.427, 9.267, 22.656], [-7.54, 6.818, 22.656], [-6.653, 11.366, 22.656], [-11.088, 9.617, 22.656], [-10.201, 7.168, 22.656], [-9.314, 11.716, 22.656], [-13.748, 9.967, 22.656], [-12.861, 7.518, 22.656], [-11.974, 5.069, 22.656], [-16.409, 10.317, 22.656], [-15.522, 7.868, 22.656], [-14.635, 5.419, 22.656], [-19.069, 10.666, 22.656], [-18.182, 8.218, 22.656], [-17.296, 5.769, 22.656], [-21.73, 11.016, 22.656], [-20.843, 8.568, 22.656], [-19.956, 6.119, 22.656], [-5.766, 8.917, 22.656], [-22.617, 6.468, 22.656]]}, "notes_on_the_results": {"warnings": ["The ceramic itself would cleave for less than the work of adhesion, at 4.37 J/m²."]}, "run_times": ["search of a film's placings with PET-MAD (200 atoms): 268 s on 16 vCPUs (AMD EPYC).", "r²SCAN+rVV10 relaxation of a slab (200 atoms): 820 s on 60 vCPUs (AMD EPYC).", "r²SCAN+rVV10 relaxation of a slab, 4 runs (80 to 120 atoms): 71 to 925 s each on 16 vCPUs (AMD EPYC, Intel Xeon)."]}